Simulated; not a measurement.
{"fragment": "Rh(cyclo[CCHCHCHCH])(CO)2", "formula": "RhC7H4O2", "face": "Rh(211)", "about": "Part of a network of reactions for the thermal atomic layer deposition of Rh on itself. The slab was cut from the crystal at rev-vdW-DF2's lattice (a = 3.811 Å), and is 8.4 Å thick, with its lowest 50% of atoms held. It has (111) terraces three atoms wide, between (100) steps. In rev-vdW-DF2's tests of this slab with Cl, CO and an adatom, a finer k-mesh than the energies' moved an energy of adsorption by up to 0.02 eV (1.3%), a wider cell (where the site was the same) by 0.006 eV (0.4%), and more held layers by 0.03 eV (1.7%), where the percentages are of those energies' mean size. The clean slab has no moment in rev-vdW-DF2, but r²SCAN+rVV10 has a magnetic state that is 2 meV an atom lower, which isn't used.", "method": "Plane-wave PAW DFT. rev-vdW-DF2 made the structures and vibrations, from starts that learned potentials proposed, and r²SCAN+rVV10, optB88-vdW and RPBE are single points on those structures. optB88-vdW is close kin to rev-vdW-DF2, so their agreement shows little, and RPBE has no dispersion, so it binds large fragments too weakly. A star marks what is adsorbed. Each fragment is alone in its cell on a clean face, where a film that grows is crowded and rough. Energies are electronic, with no zero-point energy unless they say so. The slab is Rh120, with its lowest 60 atoms held, in a cell of 1.78 nm² by 25 Å, with a dipole correction. Its k-mesh is 2×2 shifted for structures and 2×2 shifted for energies, which are extrapolated from a Gaussian smearing of 0.2 eV. Each energy had a search for lower electronic states. rev-vdW-DF2's also tested for a magnet, and the other methods have spin only where it found one. Free molecules and solids were relaxed in rev-vdW-DF2 too, in cells and meshes of their own, and each method has one cutoff for them and the slab. Atoms count as bonded within 1.22 times the sum of their covalent radii plus 0.1 Å, and hollows of different stacking aren't told apart. Wavenumbers are with the slab held still, so by the reduced mass the stretch of a bond to one of its atoms is too low, by up to about half where that atom is much the lighter.", "search": "The learned potential PET-MAD relaxed 112 starts, which were made by docking it at random sites. It then tried 96 changes to the lowest. Another learned potential relaxed 144 more starts. DFT relaxed 4 of the proposed structures.", "known_errors": ["Against 9 binding energies of H, O and small molecules on Ru, Rh and Ir, derived from measurements, the mean absolute error was 0.33 eV (29% of the mean size) in rev-vdW-DF2, 0.49 (43%) in r²SCAN+rVV10, 0.33 (29%) in optB88-vdW and 0.29 (25%) in RPBE. In rev-vdW-DF2, all of them were too strong. RPBE's error is mostly that of NH₃ and two alkanes, which it binds too weakly or not at all. In rev-vdW-DF2, 7 differences between them of over 0.2 eV (0.61 on average) were 25% off, and 100% had the right sign. So rev-vdW-DF2 missed our pass mark (0.2 eV and 25%, with differences under 50% off and 85% right in sign). Trends between faces are barely tested. No measured case had a halogen, a precursor or a large ligand, or was on Mo or a compound.", "In all 26 whole reactions that were checked against tabulated enthalpies (of metal halides, carbonyls and RuO₄), all four methods put the way from the gaseous precursor to the film too far uphill, by a mean 1.6 to 1.9 eV a molecule (47% to 57% of the mean size). Their spread doesn't show this error, and how it's shared among the steps is unknown.", "A random 75 early fragments were searched again, about three times as hard and from another seed. In rev-vdW-DF2 that found a state over 0.1 eV lower (3% of a mean formation energy) in 6 of them, by at most 0.8 eV. The larger ones among them had had about 50 to 65 starts on PET-MAD, where later ones have 112."], "first_starts_that_became_something_else_on_PET-MAD": {"Rh(cyclo[CCHCHCHCH])(CO)* + CO*": 29, "Rh(CO)2* + cyclo[CCHCHCHCH]*": 1, "Rh(cyclo[CCHCCHCH])(CO)2* + H*": 1, "Rh(cyclo[CCHCCHCH])(CO)* + CO* + H*": 1}, "formation_energy_eV": {"reaction": "Rh(solid) + 7 CH4(g) + 2 H2O(g) → Rh(cyclo[CCHCHCHCH])(CO)2* + 14 H2(g)", "rev-vdW-DF2": 6.04, "r²SCAN+rVV10": 6.82, "optB88-vdW": 6.02, "RPBE": 8.74, "range": "2.72 eV, 39% of their mean size (0.80 eV without RPBE)", "signs": "agree"}, "in_rev-vdW-DF2": {"bonded": "Rh to 5 Rh; C to 2 Rh; C to 1 Rh (×6)", "bonds_to_the_slab_Å": {"Rh1–Rh(s)": [2.66, 2.67, 2.75, 2.81, 2.85], "C2–Rh(s)": [2.42, 2.48], "C3–Rh(s)": [2.2], "C5–Rh(s)": [2.22], "C7–Rh(s)": [2.21], "C9–Rh(s)": [2.11], "C11–Rh(s)": [1.92], "C13–Rh(s)": [1.99]}, "own_bonds_Å": {"Rh1–C2": 2.1, "C2–C3": 1.48, "C3–C5": 1.44, "C5–C7": 1.46, "C2–C9": 1.47, "C7–C9": 1.48, "Rh1–C11": 2.11, "C11–O12": 1.18, "Rh1–C13": 2.03, "C13–O14": 1.18}, "bader_charge_e": -0.54, "bader_charges_e": {"Rh1": 0.32, "C2": -0.23, "C3": -0.1, "C5": -0.09, "C7": -0.1, "C9": -0.09, "C11": 0.81, "O12": -1.08, "C13": 0.83, "O14": -1.08}, "work_function_eV": {"clean": 5.14, "with_it": 5.17}, "d_band_centre_of_the_bonded_atoms_when_clean_eV": -1.74, "largest_move_of_a_slab_atom_Å": 0.15, "wavenumbers_cm-1": "43 61 69 107 119 134 178 196 209 247 261 291 311 342 349 361 363 389 408 555 588 710 766 772 777 819 851 936 939 985 1020 1097 1220 1226 1301 1321 1797 1815 3017 3062 3074 3107", "poses_and_their_eV_above_it_on_the_structures_mesh": [["Rh to 5 Rh; C to 2 Rh; C to 1 Rh (×6)", 0.0], ["Rh to 5 Rh; C to 1 Rh (×7)", 0.0], ["Rh to 5 Rh; C to 1 Rh (×6)", 0.02], ["Rh to 5 Rh; C to 1 Rh (×6)", 0.08]], "structure_Å": "Rh1 0.00 0.00 0.94; C2 1.47 1.45 1.30; C3 2.85 1.29 1.81; H4 3.21 0.34 2.21; C5 3.41 2.57 2.13; H6 4.29 2.73 2.75; C7 2.42 3.61 1.85; H8 2.34 4.50 2.48; C9 1.21 2.90 1.38; H10 0.21 3.31 1.55; C11 -0.70 -1.87 1.62; O12 -0.24 -2.31 2.61; C13 -1.49 1.09 1.79; O14 -1.64 1.66 2.81; Rh(s) -0.33 1.15 -1.43; Rh(s) 0.25 -1.52 -1.41; Rh(s) 2.10 0.23 -0.69; Rh(s) -2.52 0.75 0.12; Rh(s) -1.89 -1.96 0.12; Rh(s) 1.54 2.90 -0.71; Rh(s) 3.99 1.97 0.07; Rh(s) 3.34 4.62 0.11"}, "notes_on_the_results": {"doubts": ["It has a ring that lies on the slab, and holds its Rh by only one carbon, so it's well on the way to splitting."]}, "run_times": ["a search for a fragment's poses with the learned potential PET-MAD (134 atoms): 1,696 s on 16 vCPUs (Intel Xeon).", "relaxations with a learned potential, and not DFT (134 atoms): 42 s on one shared H100.", "rev-vdW-DF2 relaxation of a slab, 5 runs (120 to 134 atoms): 124 to 1,134 s each on 16 vCPUs (AMD EPYC, Intel Xeon).", "rev-vdW-DF2 single point on a slab, with a search for lower electronic states, 4 runs (120 to 134 atoms): 351 to 678 s each on 16 vCPUs (AMD EPYC, Intel Xeon).", "r²SCAN+rVV10 single point on a slab, with a search for lower electronic states, 2 runs (120 to 134 atoms): 289 to 295 s each on 16 vCPUs (AMD EPYC).", "optB88-vdW single point on a slab, with a search for lower electronic states, 2 runs (120 to 134 atoms): 85 to 167 s each on 16 vCPUs (AMD EPYC).", "RPBE single point on a slab, with a search for lower electronic states, 2 runs (120 to 134 atoms): 116 to 174 s each on 16 vCPUs (AMD EPYC, Intel Xeon).", "rev-vdW-DF2 force constants of an adsorbate by finite differences in the DFT code, 3 runs (134 atoms): 1,580 to 2,438 s each on 16 vCPUs (AMD EPYC, Intel Xeon)."]}